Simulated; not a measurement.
{"formula": "Ca3AlP3", "space_group": "P-1", "property": "relaxed structure and formation energy", "method": {"name": "r²SCAN+rVV10", "program": "dft"}, "notes": ["A learned potential took the relaxation's first steps, and DFT finished it. No distortion of lower symmetry was looked for, except any that an order of spins or orbitals brings, so the crystal may be unstable against one.", "The hull is built from a list of measured and predicted phases of these elements, in the same method. Most of those were relaxed by a learned potential and then loosely by DFT, which in a few left the potential's cell as it was.", "A label such as Ca1 counts that element's sites, in the structure's order.", "The formation energy is relative to fcc Ca, fcc Al and black P (measured enthalpies usually start from red P or else from white P, which lies higher).", "The gap in r²SCAN+rVV10 is typically 20 to 30% too narrow, by our tests."], "values": {"formation_energy_eV_per_atom": -1.174, "energy_above_hull_meV_per_atom": 108, "cohesive_energy_eV_per_atom": 4.18, "band_gap_eV": 1.93, "gap_is_direct": false, "least_direct_gap_eV": 2.11, "density_g_per_cm3": 2.28, "volume_Å3_per_atom": 24.97, "magnetic_order": "none", "dimensions_of_bonding": 3, "is_polar": false, "nearest_neighbours_Å": {"Al–P": 2.33, "Ca–P": 2.76}, "neighbours": {"Ca1": "5 P at 2.79 to 3.08 Å [distorted CaP₅ square pyramid]", "Ca2": "4 P at 2.76 to 3.01 Å [CaP₄, with angles of 88 to 140°]", "Ca3": "5 P at 2.90 to 3.07 Å [distorted CaP₅ square pyramid; 1 more P at 3.68 Å]", "Al": "4 P at 2.33 to 2.43 Å [AlP₄, with angles of 94 to 120°]", "P1 and P2": "1 Al at 2.33 to 2.38 Å and 5 Ca at 2.77 to 3.08 Å", "P3": "2 Al at 2.42 and 2.43 Å (86° apart) and 4 Ca at 2.76 to 3.07 Å"}, "shortest_distances_of_other_pairs_Å": {"Ca–Al": 3.26, "Al–Al": 3.32, "Ca–Ca": 3.6}, "lowest_mixture_of_other_formulas": [{"formula": "Ca11AlP9", "space_group": "Iba2", "share_of_atoms": 0.5, "formation_energy_eV_per_atom": -1.34, "structure_is_by_analogy": true}, {"formula": "Ca3Al2P4", "space_group": "C2/c", "share_of_atoms": 0.482, "formation_energy_eV_per_atom": -1.194, "structure_is_from": "the Materials Project"}, {"formula": "CaAl2", "space_group": "Fd-3m", "share_of_atoms": 0.018, "formation_energy_eV_per_atom": -0.367, "structure_is_from": "the Materials Project"}], "energy_above_that_mixture_meV_per_atom": 78}, "structure": {"cell": {"a": 7.062, "b": 7.039, "c": 7.772, "alpha": 65.19, "beta": 89.41, "gamma": 85.69}, "sites": [["Ca", "2i", 0.0368, 0.2877, 0.4223], ["Ca", "2i", 0.1479, 0.2402, 0.9883], ["Ca", "2i", 0.4513, 0.7376, 0.726], ["Al", "2i", 0.363, 0.674, 0.3238], ["P", "2i", 0.2366, 0.6013, 0.0775], ["P", "2i", 0.2524, 0.9749, 0.3604], ["P", "2i", 0.2967, 0.3965, 0.6304]], "relaxed_in": "r²SCAN+rVV10", "before_relaxation": {"source": "a calculated one from the Open Quantum Materials Database", "space_group": "P-1", "cell": {"a": 7.098, "b": 7.113, "c": 7.838, "alpha": 64.78, "beta": 89.03, "gamma": 85.59}, "sites": [["Ca", "2i", 0.0418, 0.2828, 0.4325], ["Ca", "2i", 0.1436, 0.2487, 0.9927], ["Ca", "2i", 0.4482, 0.7366, 0.7285], ["Al", "2i", 0.3632, 0.6718, 0.3271], ["P", "2i", 0.2376, 0.5947, 0.085], ["P", "2i", 0.2545, 0.975, 0.3607], ["P", "2i", 0.2961, 0.3985, 0.636]]}}, "notes_on_the_results": {"notes": ["Through its 5 P, Ca1 shares edges with 6 Ca and 2 Al, and corners with 6 Ca (Ca–P–Ca 103 to 158°) and 3 Al. Through its 4 P, Ca2 shares edges with 5 Ca, and corners with 5 Ca (Ca–P–Ca 103 to 166°) and 5 Al. Through its 5 P, Ca3 shares edges with 6 Ca and 2 Al, and corners with 7 Ca (Ca–P–Ca 103 to 166°) and 2 Al. Through its 4 P, Al shares edges with 4 Ca and 1 Al, and corners with 10 Ca.", "The crystal lies 108 meV per atom above another structure of this formula, one built by analogy with a form of Ca₃InP₃, in space group Pnma. That structure has a formation energy of −1.282 eV per atom and 22.5 Å³ per atom, and is listed with 28 atoms in its primitive cell. On its own mesh of k-points, that structure's gap is 1.1 eV in r²SCAN+rVV10.", "No moments survive from a start with parallel spins.", "The band gap is indirect, from Γ to a point near k = (0.37, 0.36, 0.63). The least direct gap lies at the zone-boundary point k = (0, 0.5, 0). Here k is in the reciprocal axes of the conventional cell."], "on_the_method": {"known_error": "On compounds with a large volume per atom in our tests, it missed measured formation enthalpies by 0.06 eV per atom and volumes by 1.7% on average. Its competing phases and elements may have used any of our builds. Put on one zero, their energies agreed within 0.13 meV per atom in nine of ten, but about one magnetic run in fifty ended in another state."}}, "run_times": {"relaxation_and_ground_state": ["The learned potential PET-MAD, first guess at the structure, which DFT may not use (14 atoms): 15 s on 4 vCPUs (AMD EPYC).", "r²SCAN+rVV10 single point, 2 runs (14 atoms): 7 s (36 k-points, spin-polarised) and 16 s (120 k-points) on 16 vCPUs (Intel Xeon).", "r²SCAN+rVV10 relaxation (14 atoms, 36 k-points, 6 steps): 12 s on 16 vCPUs (Intel Xeon).", "r²SCAN+rVV10 single point with band energies, 3 runs (14 atoms, 36 k-points): from 10 s (bands at 59 k-points) to 16 s (bands at 113 k-points) on 16 vCPUs (Intel Xeon), summing to 36 s.", "Together these used 20 vCPU-minutes."]}}